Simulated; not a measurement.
{"material": "Immm CsS(010) on I-42d ZnCN₂(110)", "family": "junctions of semiconductors and insulators", "design": {"substrate": "ZnCN2", "film": "CsS", "fit": 1}, "method": "One abrupt interface between two stoichiometric slabs in vacuum, at 0 K, with the film strained to the substrate. Indices are on the axes of each space group's standard setting. Each crystal was relaxed beforehand in r²SCAN+rVV10 in VASP. The learned potential PET-MAD ranked its faces and endings, and with D3 chose the arrangement, and but for magnetic metals and some other magnets set the film's thinning and inner displacements and each slab's far face, which DFT holds as they are. r²SCAN+rVV10 in our DFT code (PAW, 480 eV, dipole correction) relaxed up to 6 Å on each side of the interface, and the same atoms of each slab alone, for up to three pairs of endings. The values are those of the pair with the highest work of separation less the cost of its two cuts, which is the potential's less what the bare slabs gain in DFT. Band edges are those of the unstrained bulk crystals in HSE06, plus any spin–orbit shift from r²SCAN in VASP, lined up by the atoms' potentials in each slab's middle, and followed to the interface along any field there.", "check_against_measurements": {"summary": "The valence offsets were compared with published measurements on 103 pairs, whatever face was measured, and the conduction offsets on 40, many of them derived from measured gaps. They were 0.91 and 0.93 eV off (root mean square). Half of the valence offsets were within 0.38 eV, but 19 missed by over 1 eV, and the worst by 3.9 eV. Sorted afterwards, those with a face that is said to be made neutral by a partly filled plane, or with a warning of a field, did no better than predicting no change, and those with a gap of over 6 eV were about 1.2 eV off. The work and the dipole are unchecked. About a fifth of the library was added after this comparison: most of its magnets, ordered alloys and semimetals, every crystal of over 24 atoms, and those with Pr, Nd or a noble gas.", "properties": {"valence offset": {"bar": "missed, with a mean error in a change of 0.92 eV, against a bar of 0.35 and 1.76 for predicting no change", "least_change_taken_as_resolved": "0.95 eV"}, "conduction offset": {"bar": "missed, with a mean error in a change of 0.70 eV, against a bar of 0.35 and 1.42 for predicting no change", "least_change_taken_as_resolved": "0.95 eV"}}}, "known_limit": "Our DFT code often warns that a k-mesh, which is shifted off Γ, lacks the crystal's symmetry. For 107 bulk crystals with that warning, the HSE06 gaps were within 0.1 eV of VASP's. Its effect on the slabs is untested.", "warnings": ["Nothing tests how far the two crystals would react in time, or whether this interface could be grown. Other faces, endings or oxygen contents can give very different values."], "caution": "Some of these results are doubtful; see the notes after them.", "substrate": {"formula": "ZnCN2", "space_group": "I-42d", "lattice_lengths_A": [8.693, 8.693, 5.449], "face": "(110)", "cells_in_the_ending": 1, "outer_planes_before_relaxing": "N, ZnC at 0.5 Å, N₂ at 0.8 Å, ZnC at 1.1 Å", "on_the_relaxed_bare_face": "each element's outermost atom lies at a depth of 0.0 Å for N, 0.3 Å for C and 0.9 Å for Zn", "hse06_gap_eV": 4.92, "r2scan_rvv10_gap_without_spin_orbit_coupling_eV": 3.79, "spin_orbit_coupling_included": true, "bare_ionisation_energy_eV": 7.4, "bare_electron_affinity_eV": 2.48}, "film": {"formula": "CsS", "space_group": "Immm", "lattice_lengths_A": [5.132, 7.331, 8.886], "face": "(010)", "cells_in_the_ending": 1, "outer_planes_before_relaxing": "S, Cs₂ at 1.1 Å, S at 2.1 Å", "on_the_relaxed_bare_face": "each element's outermost atom lies at a depth of 0.0 Å for S and 1.0 Å for Cs", "note": "The lattice lengths are the unstrained crystal's, and the bare levels the strained film's.", "hse06_gap_eV": 2.7, "r2scan_rvv10_gap_without_spin_orbit_coupling_eV": 1.91, "spin_orbit_coupling_included": true, "bare_ionisation_energy_eV": 4.08, "bare_electron_affinity_eV": 1.37}, "fit": "3 cells of CsS(010) on 4 of ZnCN₂(110), with [101] along [1-13], in 134.0 Å² and 252 atoms; the film is strained by +0.9% and −2.9% in the plane and +0.7% along its normal", "values": {"valence_offset_eV": 3.11, "conduction_offset_eV": 0.89, "work_of_separation_J_per_m2": 0.47, "shortest_distance_across_A": 2.27, "interface_dipole_eV": -0.22, "alignment": "staggered (type II), with the lower conduction edge in ZnCN₂ and the higher valence edge in CsS"}, "standard_errors": {}, "definitions": {"valence_offset_eV": "The film's valence edge less the substrate's.", "conduction_offset_eV": "The film's conduction edge less the substrate's.", "work_of_separation_J_per_m2": "The energy to part the interface into two relaxed slabs, with the film still strained.", "shortest_distance_across_A": "The shortest distance between an atom of the substrate and one of the film.", "interface_dipole_eV": "How far joining raises the film's levels against the substrate's, from where a common vacuum level puts them."}, "search": ["the learned potential PET-MAD, with D3's dispersion, relaxed 32 placings, and has a work of separation of 0.54 J/m² for this one", "ZnCN₂ ends, before relaxing and in one cell of its face, in N, ZnC at 0.5 Å, N₂ at 0.8 Å, ZnC at 1.1 Å", "CsS ends, before relaxing and in one cell of its face, in S, Cs₂ at 1.1 Å, S at 2.1 Å"], "other_endings": [], "bonding": "shortest distance across 2.27 Å (S–Zn, the film's atom first); contacts within 1.17 times their covalent radii and 0.7 Å of both atoms' shortest: S–Zn 1.5 per nm² at 2.27–2.29 Å, Cs–C 6.0 per nm² at 3.13–3.69 Å, Cs–N 9.7 per nm² at 3.15–3.68 Å, Cs–Zn 2.2 per nm² at 3.44–4.19 Å", "structure": {"cell_A": [[8.174, 6.147, 0.0], [-5.449, 12.293, 0.0], [0.0, 0.0, 48.0]], "symbols": "N C Zn N N Zn C N N C Zn N N Zn C N N C Zn N N Zn C N N C Zn N N Zn C N N C Zn N N Zn C N N C Zn N N Zn C N N C Zn N N Zn C N N C Zn N N Zn C N N C Zn N N Zn C N N C Zn N N Zn C N N C Zn N N Zn C N N C Zn N N Zn C N N C Zn N N Zn C N N C Zn N N Zn C N N C Zn N N Zn C N N C Zn N N Zn C N N C Zn N N Zn C N N C Zn N N Zn C N N C Zn N N Zn C N N C Zn N N Zn C N N C Zn N N Zn C N N C Zn N N Zn C N N C Zn N N Zn C N N C Zn N N Zn C N S Cs Cs S S Cs Cs S S Cs Cs S S Cs Cs S S Cs Cs S S Cs Cs S S Cs Cs S S Cs Cs S S Cs Cs S S Cs Cs S S Cs Cs S S Cs Cs S S Cs Cs S S Cs Cs S S Cs Cs S", "substrate_atoms": 192, "positions_from_the_learned_potential_A": [[0.98, 7.58, 6.6], [2.07, 7.97, 6.83], [3.33, 10.26, 7.42], [3.23, 8.4, 7.04], [1.79, 11.42, 7.35], [-0.68, 7.3, 7.48], [0.67, 11.08, 7.71], [-0.44, 10.82, 8.14], [-0.48, 7.56, 9.53], [0.64, 7.28, 9.93], [4.77, 11.12, 10.13], [1.76, 6.94, 10.28], [3.15, 9.99, 10.38], [3.39, 7.99, 10.62], [2.05, 10.37, 10.74], [0.94, 10.69, 11.14], [-1.8, 7.76, 12.61], [-0.68, 8.1, 12.99], [0.68, 10.48, 13.12], [0.43, 8.48, 13.33], [4.52, 11.55, 13.48], [2.04, 7.4, 13.68], [3.41, 11.17, 13.82], [2.29, 10.83, 14.2], [2.29, 7.61, 15.68], [-2.04, 7.27, 16.07], [2.04, 11.04, 16.2], [-0.93, 6.89, 16.4], [0.43, 9.96, 16.56], [0.68, 7.96, 16.76], [-0.68, 10.35, 16.89], [3.65, 10.68, 17.27], [0.97, 7.76, 18.71], [2.07, 8.09, 19.13], [3.37, 10.43, 19.23], [3.17, 8.46, 19.49], [1.74, 11.5, 19.54], [-0.57, 7.3, 19.76], [0.63, 11.18, 19.92], [-0.47, 10.88, 20.35], [-0.25, 7.68, 21.73], [0.8, 7.43, 22.26], [4.75, 11.14, 22.27], [1.86, 7.08, 22.78], [3.25, 10.08, 22.93], [3.61, 8.13, 23.21], [2.06, 10.42, 23.06], [0.92, 10.7, 23.33], [3.7, 13.72, 6.6], [-3.38, 7.97, 6.83], [-2.12, 10.26, 7.42], [-2.22, 8.4, 7.04], [-3.66, 11.42, 7.35], [2.04, 13.45, 7.48], [-4.78, 11.08, 7.71], [2.29, 16.97, 8.14], [2.24, 13.71, 9.53], [3.36, 13.43, 9.93], [-0.68, 11.12, 10.13], [4.48, 13.09, 10.28], [-2.3, 9.99, 10.38], [-2.06, 7.99, 10.62], [-3.4, 10.37, 10.74], [-4.51, 10.69, 11.14], [0.93, 13.91, 12.61], [2.04, 14.24, 12.99], [3.41, 16.62, 13.12], [3.16, 14.63, 13.33], [-0.93, 11.55, 13.48], [4.77, 13.55, 13.68], [-2.04, 11.17, 13.82], [-3.16, 10.83, 14.2], [-3.16, 7.61, 15.68], [0.68, 13.42, 16.07], [-3.41, 11.04, 16.2], [1.8, 13.03, 16.4], [3.16, 16.11, 16.56], [3.41, 14.11, 16.76], [2.04, 16.49, 16.89], [-1.8, 10.68, 17.27], [3.74, 13.93, 18.76], [-3.38, 8.07, 19.27], [-2.04, 10.47, 19.25], [-2.31, 8.44, 19.77], [-3.66, 11.53, 19.6], [2.07, 13.45, 19.66], [-4.79, 11.17, 19.89], [2.27, 16.98, 20.24], [2.31, 13.73, 21.68], [3.42, 13.52, 22.1], [-0.68, 11.16, 22.37], [4.55, 13.22, 22.5], [-2.25, 10.04, 22.74], [-2.1, 8.22, 22.01], [-3.47, 10.29, 22.92], [-4.62, 10.45, 23.2], [-1.75, 13.72, 6.6], [-0.65, 14.12, 6.83], [0.6, 16.41, 7.42], [0.51, 14.55, 7.04], [4.52, 5.27, 7.35], [-3.41, 13.45, 7.48], [3.39, 4.94, 7.71], [2.29, 4.68, 8.14], [-3.21, 13.71, 9.53], [-2.09, 13.43, 9.93], [2.04, 17.26, 10.13], [-0.97, 13.09, 10.28], [0.43, 16.14, 10.38], [0.66, 14.13, 10.62], [4.77, 4.22, 10.74], [3.67, 4.55, 11.14], [0.93, 1.61, 12.61], [2.04, 1.95, 12.99], [3.41, 4.33, 13.12], [-2.29, 14.63, 13.33], [1.8, 17.7, 13.48], [-0.68, 13.55, 13.68], [6.13, 5.02, 13.82], [5.02, 4.69, 14.2], [-0.43, 13.75, 15.68], [0.68, 1.13, 16.07], [4.77, 4.89, 16.2], [-3.65, 13.03, 16.4], [3.16, 3.81, 16.56], [-2.04, 14.11, 16.76], [2.04, 4.2, 16.89], [0.93, 16.83, 17.27], [-1.79, 13.94, 18.8], [-0.72, 14.24, 19.26], [0.62, 16.64, 19.22], [0.37, 14.6, 19.72], [4.49, 5.39, 19.68], [-3.46, 13.52, 19.83], [3.35, 5.07, 20.01], [2.22, 4.81, 20.4], [-3.22, 13.74, 21.84], [-2.09, 13.48, 22.18], [2.03, 17.26, 22.2], [-0.94, 13.18, 22.51], [0.44, 16.17, 22.71], [0.49, 14.39, 21.92], [4.75, 4.28, 22.99], [3.67, 4.6, 23.39], [6.43, 7.58, 6.6], [-0.65, 1.83, 6.83], [0.6, 4.11, 7.42], [0.51, 2.26, 7.04], [-0.93, 5.27, 7.35], [4.77, 7.3, 7.48], [-2.05, 4.94, 7.71], [5.01, 10.82, 8.14], [4.97, 7.56, 9.53], [6.09, 7.28, 9.93], [2.04, 4.97, 10.13], [7.21, 6.94, 10.28], [0.43, 3.85, 10.38], [0.66, 1.84, 10.62], [-0.68, 4.22, 10.74], [-1.78, 4.55, 11.14], [3.65, 7.76, 12.61], [4.77, 8.1, 12.99], [6.13, 10.48, 13.12], [5.88, 8.48, 13.33], [1.8, 5.41, 13.48], [7.49, 7.4, 13.68], [0.68, 5.02, 13.82], [-0.43, 4.69, 14.2], [-0.43, 1.46, 15.68], [3.41, 7.27, 16.07], [-0.68, 4.89, 16.2], [4.52, 6.89, 16.4], [5.88, 9.96, 16.56], [6.13, 7.96, 16.76], [4.77, 10.35, 16.89], [0.93, 4.53, 17.27], [6.36, 7.76, 18.77], [-0.7, 1.95, 19.13], [0.69, 4.3, 19.26], [0.42, 2.32, 19.44], [-0.95, 5.36, 19.6], [4.77, 7.39, 19.89], [-2.1, 5.06, 19.93], [4.94, 10.94, 20.29], [5.05, 7.68, 21.87], [6.17, 7.34, 22.21], [2.04, 5.04, 22.43], [7.28, 6.94, 22.53], [0.48, 3.92, 22.86], [0.67, 1.95, 23.01], [-0.69, 4.36, 22.96], [-1.77, 4.8, 23.19], [5.42, 8.97, 41.4], [0.36, 3.67, 40.46], [6.85, 6.07, 40.47], [5.41, 8.96, 39.28], [1.33, 5.9, 37.86], [4.48, 6.82, 36.76], [-1.81, 4.97, 36.75], [1.33, 5.9, 35.74], [5.41, 8.97, 34.16], [0.39, 3.75, 33.11], [6.81, 5.99, 33.11], [5.42, 8.97, 32.05], [0.42, 16.14, 30.47], [4.36, 6.85, 29.0], [-1.95, 4.92, 29.46], [0.54, 16.21, 28.38], [4.09, 9.46, 26.67], [-0.74, 3.83, 25.96], [6.76, 5.42, 25.49], [4.31, 7.75, 25.4], [0.88, 11.02, 41.4], [4.0, 11.86, 40.46], [2.31, 8.11, 40.47], [0.87, 11.01, 39.28], [-3.21, 7.94, 37.86], [-0.06, 8.86, 36.76], [1.82, 13.17, 36.75], [-3.21, 7.95, 35.74], [0.87, 11.02, 34.16], [4.02, 11.95, 33.11], [2.27, 8.04, 33.11], [0.87, 11.02, 32.05], [1.33, 5.9, 30.47], [-0.07, 8.91, 29.46], [1.77, 13.2, 29.44], [1.15, 5.79, 28.37], [-1.12, 11.99, 28.36], [3.34, 12.44, 25.46], [1.0, 8.28, 25.71], [0.18, 11.52, 26.75], [-3.66, 13.07, 41.4], [-0.55, 13.91, 40.46], [-2.24, 10.16, 40.47], [-3.67, 13.06, 39.28], [0.42, 16.14, 37.86], [-4.6, 10.91, 36.76], [2.73, 2.93, 36.75], [0.42, 16.14, 35.74], [-3.67, 13.07, 34.16], [-0.52, 14.0, 33.11], [-2.27, 10.09, 33.11], [-3.67, 13.07, 32.05], [-3.22, 7.95, 30.47], [-4.5, 10.97, 29.44], [2.78, 2.86, 29.38], [-3.22, 7.85, 28.35], [0.84, 1.19, 26.98], [-1.1, 14.62, 25.77], [-2.87, 10.36, 26.0], [-3.98, 13.33, 24.99]], "relaxed_positions_A": [[0.98, 7.58, 6.6], [2.07, 7.97, 6.83], [3.33, 10.26, 7.42], [3.23, 8.4, 7.04], [1.79, 11.42, 7.35], [-0.68, 7.3, 7.48], [0.67, 11.08, 7.71], [-0.44, 10.82, 8.14], [-0.48, 7.56, 9.53], [0.64, 7.28, 9.93], [4.77, 11.12, 10.13], [1.76, 6.94, 10.28], [3.15, 9.99, 10.38], [3.39, 7.99, 10.62], [2.05, 10.37, 10.74], [0.94, 10.69, 11.14], [-1.8, 7.76, 12.61], [-0.68, 8.1, 12.99], [0.68, 10.48, 13.12], [0.43, 8.48, 13.33], [4.52, 11.55, 13.48], [2.04, 7.4, 13.68], [3.41, 11.17, 13.82], [2.29, 10.83, 14.2], [2.29, 7.61, 15.68], [-2.04, 7.27, 16.07], [2.04, 11.04, 16.2], [-0.93, 6.89, 16.4], [0.43, 9.96, 16.56], [0.68, 7.96, 16.76], [-0.68, 10.35, 16.89], [3.65, 10.68, 17.27], [0.97, 7.74, 18.71], [2.08, 8.09, 19.11], [3.38, 10.46, 19.27], [3.18, 8.48, 19.46], [1.74, 11.53, 19.54], [-0.59, 7.35, 19.79], [0.63, 11.18, 19.93], [-0.47, 10.89, 20.37], [-0.24, 7.69, 21.74], [0.84, 7.41, 22.25], [4.77, 11.12, 22.32], [1.91, 7.07, 22.72], [3.24, 10.07, 22.84], [3.65, 8.14, 23.22], [2.07, 10.44, 23.05], [0.95, 10.75, 23.35], [3.7, 13.72, 6.6], [-3.38, 7.97, 6.83], [-2.12, 10.26, 7.42], [-2.22, 8.4, 7.04], [-3.66, 11.42, 7.35], [2.04, 13.45, 7.48], [-4.78, 11.08, 7.71], [2.29, 16.97, 8.14], [2.24, 13.71, 9.53], [3.36, 13.43, 9.93], [-0.68, 11.12, 10.13], [4.48, 13.09, 10.28], [-2.3, 9.99, 10.38], [-2.06, 7.99, 10.62], [-3.4, 10.37, 10.74], [-4.51, 10.69, 11.14], [0.93, 13.91, 12.61], [2.04, 14.24, 12.99], [3.41, 16.62, 13.12], [3.16, 14.63, 13.33], [-0.93, 11.55, 13.48], [4.77, 13.55, 13.68], [-2.04, 11.17, 13.82], [-3.16, 10.83, 14.2], [-3.16, 7.61, 15.68], [0.68, 13.42, 16.07], [-3.41, 11.04, 16.2], [1.8, 13.03, 16.4], [3.16, 16.11, 16.56], [3.41, 14.11, 16.76], [2.04, 16.49, 16.89], [-1.8, 10.68, 17.27], [3.72, 13.91, 18.74], [-3.37, 8.08, 19.21], [-2.05, 10.48, 19.28], [-2.29, 8.46, 19.66], [-3.67, 11.55, 19.58], [2.06, 13.48, 19.68], [-4.79, 11.17, 19.88], [2.27, 17.0, 20.25], [2.32, 13.73, 21.69], [3.44, 13.52, 22.11], [-0.67, 11.15, 22.43], [4.56, 13.2, 22.49], [-2.23, 10.01, 22.78], [-2.03, 8.16, 22.22], [-3.45, 10.27, 22.95], [-4.61, 10.41, 23.21], [-1.75, 13.72, 6.6], [-0.65, 14.12, 6.83], [0.6, 16.41, 7.42], [0.51, 14.55, 7.04], [4.52, 5.27, 7.35], [-3.41, 13.45, 7.48], [3.39, 4.94, 7.71], [2.29, 4.68, 8.14], [-3.21, 13.71, 9.53], [-2.09, 13.43, 9.93], [2.04, 17.26, 10.13], [-0.97, 13.09, 10.28], [0.43, 16.14, 10.38], [0.66, 14.13, 10.62], [4.77, 4.22, 10.74], [3.67, 4.55, 11.14], [0.93, 1.61, 12.61], [2.04, 1.95, 12.99], [3.41, 4.33, 13.12], [-2.29, 14.63, 13.33], [1.8, 17.7, 13.48], [-0.68, 13.55, 13.68], [6.13, 5.02, 13.82], [5.02, 4.69, 14.2], [-0.43, 13.75, 15.68], [0.68, 1.13, 16.07], [4.77, 4.89, 16.2], [-3.65, 13.03, 16.4], [3.16, 3.81, 16.56], [-2.04, 14.11, 16.76], [2.04, 4.2, 16.89], [0.93, 16.83, 17.27], [-1.79, 13.91, 18.77], [-0.7, 14.23, 19.21], [0.62, 16.64, 19.26], [0.4, 14.62, 19.64], [4.49, 5.42, 19.64], [-3.45, 13.53, 19.84], [3.36, 5.09, 20.0], [2.24, 4.82, 20.4], [-3.19, 13.79, 21.81], [-2.07, 13.5, 22.17], [2.05, 17.28, 22.25], [-0.92, 13.17, 22.48], [0.47, 16.19, 22.71], [0.56, 14.37, 22.12], [4.76, 4.27, 23.02], [3.68, 4.59, 23.42], [6.43, 7.58, 6.6], [-0.65, 1.83, 6.83], [0.6, 4.11, 7.42], [0.51, 2.26, 7.04], [-0.93, 5.27, 7.35], [4.77, 7.3, 7.48], [-2.05, 4.94, 7.71], [5.01, 10.82, 8.14], [4.97, 7.56, 9.53], [6.09, 7.28, 9.93], [2.04, 4.97, 10.13], [7.21, 6.94, 10.28], [0.43, 3.85, 10.38], [0.66, 1.84, 10.62], [-0.68, 4.22, 10.74], [-1.78, 4.55, 11.14], [3.65, 7.76, 12.61], [4.77, 8.1, 12.99], [6.13, 10.48, 13.12], [5.88, 8.48, 13.33], [1.8, 5.41, 13.48], [7.49, 7.4, 13.68], [0.68, 5.02, 13.82], [-0.43, 4.69, 14.2], [-0.43, 1.46, 15.68], [3.41, 7.27, 16.07], [-0.68, 4.89, 16.2], [4.52, 6.89, 16.4], [5.88, 9.96, 16.56], [6.13, 7.96, 16.76], [4.77, 10.35, 16.89], [0.93, 4.53, 17.27], [6.38, 7.76, 18.75], [-0.68, 1.96, 19.12], [0.68, 4.34, 19.3], [0.44, 2.35, 19.43], [-0.95, 5.4, 19.59], [4.79, 7.42, 19.89], [-2.08, 5.07, 19.92], [4.96, 10.94, 20.3], [5.06, 7.7, 21.84], [6.19, 7.35, 22.18], [2.07, 5.03, 22.45], [7.31, 6.97, 22.48], [0.5, 3.92, 22.83], [0.71, 1.96, 23.08], [-0.64, 4.41, 22.95], [-1.72, 4.87, 23.2], [5.44, 8.97, 41.42], [0.38, 3.67, 40.48], [6.86, 6.06, 40.49], [5.43, 8.96, 39.3], [1.34, 5.89, 37.88], [4.49, 6.81, 36.78], [-1.8, 4.97, 36.77], [1.35, 5.9, 35.76], [5.43, 8.97, 34.18], [0.4, 3.75, 33.13], [6.83, 5.99, 33.13], [5.43, 8.97, 32.07], [0.43, 16.14, 30.49], [4.4, 6.87, 29.18], [-1.89, 4.95, 29.59], [0.55, 16.23, 28.39], [4.14, 9.43, 26.6], [-0.7, 3.99, 26.06], [6.79, 5.4, 25.59], [4.44, 7.77, 25.34], [0.9, 11.02, 41.42], [4.01, 11.86, 40.48], [2.32, 8.11, 40.49], [0.89, 11.01, 39.3], [-3.2, 7.94, 37.88], [-0.05, 8.86, 36.78], [1.84, 13.17, 36.77], [-3.2, 7.95, 35.76], [0.89, 11.02, 34.18], [4.04, 11.95, 33.13], [2.29, 8.04, 33.13], [0.89, 11.02, 32.07], [1.34, 5.9, 30.49], [-0.05, 8.98, 29.49], [1.77, 13.15, 29.52], [1.2, 5.83, 28.38], [-1.18, 12.04, 28.38], [3.15, 12.47, 25.63], [1.07, 8.25, 25.83], [0.2, 11.44, 26.89], [-3.64, 13.07, 41.42], [-0.53, 13.91, 40.48], [-2.22, 10.16, 40.49], [-3.65, 13.06, 39.3], [0.44, 16.14, 37.88], [-4.59, 10.91, 36.78], [2.74, 2.92, 36.77], [0.44, 16.14, 35.76], [-3.65, 13.07, 34.18], [-0.5, 13.99, 33.13], [-2.26, 10.08, 33.13], [-3.65, 13.07, 32.07], [-3.2, 7.94, 30.49], [-4.49, 10.98, 29.52], [2.78, 2.87, 29.48], [-3.23, 7.81, 28.37], [0.9, 1.27, 26.91], [-1.11, 14.46, 25.97], [-2.82, 10.34, 26.12], [-3.95, 13.22, 24.93]], "largest_force_eV_per_A": 0.069}, "notes_on_the_results": {"warnings": ["The joined cell has rearranged, moving an atom of S in CsS by 2.8 Å, and another search could end elsewhere.", "The calculated cell of CsS differs in shape from its measured one by over 5%, so the fit and the strains may not be the real crystal's."]}, "run_times": ["structure search with the learned potential PET-MAD and D3 (252 atoms): 1,126 s on 16 vCPUs (AMD EPYC).", "r²SCAN+rVV10 potentials and edges of a bulk crystal in our DFT code, 2 runs (4 to 16 atoms): 5 to 10 s each on 16 vCPUs (AMD EPYC).", "HSE06 band edges of a bulk crystal in our DFT code, 2 runs (4 to 16 atoms): 7 to 15 s each on 16 vCPUs (AMD EPYC).", "r²SCAN+rVV10 relaxation of a slab in our DFT code, 3 runs (60 to 252 atoms): 61 to 1,667 s each on 16 vCPUs (Intel Xeon).", "r²SCAN+rVV10 single point of a slab in our DFT code, 3 runs (60 to 252 atoms): 40 to 349 s each on 16 vCPUs (Intel Xeon)."]}